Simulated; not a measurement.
{"material": "amorphous SiO₂/largely crystalline HfO₂ with an oxide layer of 75% Nb and 25% La", "family": "dipole layers between amorphous silica and largely crystalline hafnia", "design": {"dopant": "Nb", "codopant": "La", "share": 25}, "added_cations_1e14_per_cm2": {"La": 1.81, "Nb": 5.44}, "method": "Learned potentials made this structure. NEP89 quenched the two films, and PET-MAD relaxed them, and then, with every mass set to 25 u, melted the middle of the stack at 5000 K, held it at 3200 K for 4.5 ps, cooled it to 1400 K in 9 ps and then to 100 K, and relaxed it. r²SCAN at 500 eV (PAW, Γ point, dipole correction) then relaxed it for up to 12 steps, towards 0.12 eV/Å. Atoms tagged 0 stayed where the potentials put them, and those tagged 2 moved as one body. The undoped stacks' and crystalline oxides' values were calculated beforehand in the DFT code, with the same PAW files. A threshold shift is the vacuum step of a blank, which is the same stack with a layer of HfO₂, less this stack's.", "check_against_measurements": "This method missed its check: for six elements, differences between mean shifts were 0.32 V off, where 0.25 was allowed and predicting no change gives 0.44. That supports a large change's direction, and not its size. The other quantities are unchecked. No measured shift was compared for Nb.", "limits": "There is no silicon channel, gate metal or fixed charge, and the layer was put at the interface by hand. The potentials have no explicit long-range electrostatics. PET-MAD's energies favour large dipoles more than r²SCAN's do, so it probably exaggerates differences between layers. The slab's free faces can set its gap. The melt's height is fixed by an assumed volume for each oxide, which the added thickness mostly repeats.", "note": "This is one small glass. Its step scatters from glass to glass by 0.6 to 1.2 V, depending on the layer, so only the mean of many is a prediction. A state's shares are as the DFT code divides it among the atoms, and another division would give other shares.", "zero_of_the_shifts": "The blank only adds HfO₂ to HfO₂, which should shift nothing, yet its vacuum step lies 0.26 ± 0.05 V from that of the stack with no layer, for an unknown cause. So the zero of these shifts is unsure by about that much, and those from the blank were mostly more negative than the measured ones. This layer's mean shift is negative from the blank and positive from the stack with no layer, so the calculation doesn't show which way it moves a threshold.", "threshold_shift_of_all_cells_V": {"mean": -0.256, "standard_error": 0.071, "cells": 127, "mean_from_the_stack_with_no_layer": 0.009}, "r2SCAN": {"vacuum_step_hafnia_less_silica_eV": -1.443, "slab_gap_eV": 3.564, "highest_filled_state_shares": {"O": 0.96, "Si": 0.0, "Hf": 0.03, "Nb": 0.01, "La": 0.0}, "lowest_empty_state_shares": {"O": 0.31, "Si": 0.0, "Hf": 0.07, "Nb": 0.62, "La": 0.0}, "threshold_shift_V": -0.237, "largest_force_left_eV_per_angstrom": 0.422, "dopants": {"La": {"effective_coordination_number": 5.75, "oxygen_bond_angstrom": 2.441, "share_of_its_oxygens_on_Si": 0.56, "share_of_its_oxygens_on_Hf": 0.11}, "Nb": {"effective_coordination_number": 4.55, "oxygen_bond_angstrom": 1.917, "share_of_its_oxygens_on_Si": 0.25, "share_of_its_oxygens_on_Hf": 0.57}}, "Si_O_Si_bridges": 41, "oxygens_on_one_Si": 14, "O_O_bonds": 0}, "structure_from_the_learned_potentials": {"cell_angstrom": [10.5, 10.5, 30.0], "elements": "O O Si O O Si O Si Si O O O Si O O O O O O O O O O Si O O O O O Si Si O Si Si O O O O Si O O O O Si Si O Si Si Si O O Si Si O Si O O O Si O O O Si O Si O O Si O O O Si O O Hf O O O Hf O Hf O O O O O O Hf O O Hf O O O O O Hf O Hf O Hf O Hf O Hf Hf O Hf Hf Hf O Hf O O Hf O O Hf O Hf O Hf O O O O O O O O Hf Hf O Hf O O O O Hf O Hf O O O Nb O O La La Nb O O Nb O O O O O O O O Nb O Nb O O Nb O O O", "tags": "10111001000001111011110001100110010111100010001010000010110100100001101012122121121112211211112112221122221222212121212211221221111211122221121211111111111111111111111111", "positions_angstrom": [[6.422, 7.158, 11.202], [4.267, 9.809, 8.866], [2.541, 2.761, 10.546], [2.888, 6.44, 14.528], [6.989, 0.054, 13.338], [1.011, 0.326, 6.819], [6.202, 9.382, 6.946], [7.78, 0.186, 11.945], [4.406, 6.244, 7.287], [1.91, 1.123, 5.717], [3.037, 5.492, 7.678], [6.726, 3.792, 5.258], [10.164, 8.204, 6.706], [1.159, 6.829, 10.17], [6.378, 2.718, 15.183], [3.81, 3.268, 11.337], [8.558, 3.29, 11.664], [7.624, 4.59, 7.676], [2.206, 9.23, 10.484], [7.946, 9.25, 11.282], [9.254, 0.795, 12.049], [2.808, 1.247, 10.019], [8.337, 10.475, 7.936], [10.288, 6.881, 9.247], [7.386, 8.302, 8.985], [1.998, 3.83, 9.43], [10.096, 0.306, 17.02], [5.408, 3.419, 7.54], [9.9, 5.67, 8.241], [5.453, 10.138, 13.754], [5.07, 7.346, 12.116], [10.489, 1.35, 7.524], [3.357, 1.663, 6.244], [2.148, 7.74, 11.13], [8.288, 2.269, 6.604], [1.579, 7.803, 12.66], [3.7, 7.213, 11.223], [10.028, 8.035, 17.224], [7.697, 7.875, 10.489], [9.252, 4.658, 5.754], [2.946, 2.609, 7.525], [0.332, 9.541, 6.093], [5.075, 8.798, 12.872], [2.288, 4.052, 7.853], [7.985, 3.82, 6.286], [8.599, 2.178, 9.24], [7.711, 2.654, 10.464], [4.647, 9.438, 7.325], [2.787, 10.275, 9.397], [0.233, 6.815, 6.071], [1.908, 10.267, 8.043], [6.268, 4.406, 8.529], [8.918, 1.454, 7.842], [4.84, 5.424, 5.922], [1.573, 7.312, 14.22], [10.433, 8.205, 8.32], [1.512, 8.511, 15.313], [6.568, 3.741, 9.983], [7.622, 9.087, 7.599], [9.058, 6.988, 10.35], [4.16, 0.255, 6.472], [5.475, 5.844, 8.496], [7.539, 2.603, 16.292], [4.175, 7.852, 7.078], [10.364, 5.351, 6.709], [8.543, 8.26, 6.546], [1.026, 4.237, 6.852], [4.248, 5.572, 14.501], [5.106, 6.088, 13.163], [4.233, 2.712, 5.328], [6.913, 1.35, 11.094], [5.255, 3.833, 5.943], [8.151, 4.387, 20.543], [6.656, 0.758, 24.682], [7.123, 2.546, 20.64], [6.659, 4.258, 24.692], [1.404, 0.756, 24.682], [4.416, 8.084, 17.433], [2.7, 9.498, 24.313], [8.047, 6.159, 18.61], [6.885, 5.984, 20.52], [9.426, 2.506, 22.923], [5.464, 0.792, 21.119], [0.631, 4.25, 21.141], [5.719, 2.593, 19.21], [9.097, 7.758, 24.734], [6.704, 6.004, 22.73], [6.802, 5.942, 16.83], [5.582, 4.359, 21.037], [6.7, 9.508, 22.725], [1.421, 6.089, 20.663], [10.096, 9.592, 19.294], [8.013, 5.599, 15.186], [8.56, 2.404, 19.175], [6.705, 2.514, 22.728], [7.532, 3.95, 17.309], [9.348, 4.237, 18.698], [1.452, 6.002, 22.73], [2.702, 2.502, 24.316], [6.656, 7.759, 24.683], [6.674, 9.454, 20.602], [0.46, 2.954, 18.806], [7.952, 9.504, 24.308], [4.172, 9.5, 22.923], [0.038, 0.756, 23.209], [7.953, 2.504, 24.312], [0.276, 0.793, 21.143], [7.953, 6.005, 24.315], [2.701, 6.0, 24.318], [0.038, 7.755, 23.209], [3.846, 7.752, 24.74], [4.333, 1.017, 19.446], [3.85, 4.25, 24.742], [6.909, 7.922, 16.606], [5.287, 7.752, 23.212], [0.138, 7.731, 21.023], [4.175, 6.002, 22.929], [8.69, 0.51, 18.554], [1.404, 7.752, 24.685], [0.041, 4.255, 23.213], [2.459, 0.559, 19.933], [1.254, 9.531, 20.504], [9.097, 0.752, 24.734], [9.424, 9.506, 22.917], [4.109, 3.751, 17.486], [3.845, 0.747, 24.736], [1.455, 2.512, 22.729], [2.626, 7.913, 20.75], [3.08, 5.66, 19.556], [1.901, 0.494, 16.23], [4.051, 7.58, 19.402], [5.292, 4.254, 23.216], [7.942, 7.794, 20.635], [1.317, 2.41, 20.471], [10.199, 3.915, 13.609], [4.177, 2.505, 22.929], [1.451, 9.503, 22.726], [9.1, 4.253, 24.736], [5.286, 0.752, 23.21], [5.418, 7.572, 21.001], [9.403, 7.626, 19.17], [1.408, 4.255, 24.691], [7.888, 0.564, 20.552], [9.425, 6.005, 22.926], [5.743, 9.302, 17.168], [0.395, 1.331, 13.956], [0.031, 5.956, 19.247], [5.48, 3.053, 12.792], [3.898, 2.018, 15.784], [10.198, 2.419, 12.526], [5.148, 5.787, 15.807], [4.67, 0.613, 17.525], [0.914, 9.237, 16.986], [1.172, 2.61, 11.47], [1.984, 8.792, 18.445], [3.999, 3.996, 14.261], [9.129, 2.734, 15.732], [5.396, 9.818, 15.338], [0.244, 6.417, 14.47], [5.534, 5.934, 18.853], [3.268, 2.915, 20.032], [9.732, 4.99, 15.17], [4.558, 0.973, 13.529], [0.481, 1.715, 15.789], [1.597, 3.092, 15.852], [7.466, 1.169, 17.059], [4.431, 4.192, 19.17], [7.343, 9.461, 18.575], [4.968, 9.486, 19.417], [10.14, 4.931, 16.919]]}, "structure_after_r2SCAN": {"cell_angstrom": [10.5, 10.5, 30.0], "elements": "O O Si O O Si O Si Si O O O Si O O O O O O O O O O Si O O O O O Si Si O Si Si O O O O Si O O O O Si Si O Si Si Si O O Si Si O Si O O O Si O O O Si O Si O O Si O O O Si O O Hf O O O Hf O Hf O O O O O O Hf O O Hf O O O O O Hf O Hf O Hf O Hf O Hf Hf O Hf Hf Hf O Hf O O Hf O O Hf O Hf O Hf O O O O O O O O Hf Hf O Hf O O O O Hf O Hf O O O Nb O O La La Nb O O Nb O O O O O O O O Nb O Nb O O Nb O O O", "tags": "10111001000001111011110001100110010111100010001010000010110100100001101012122121121112211211112112221122221222212121212211221221111211122221121211111111111111111111111111", "positions_angstrom": [[6.43, 7.277, 11.216], [4.267, 9.809, 8.866], [2.469, 2.78, 10.53], [2.672, 6.519, 14.446], [6.928, -0.053, 13.316], [1.011, 0.326, 6.819], [6.202, 9.382, 6.946], [7.816, 0.21, 12.004], [4.406, 6.244, 7.287], [1.91, 1.123, 5.717], [3.037, 5.492, 7.678], [6.726, 3.792, 5.258], [10.164, 8.204, 6.706], [1.174, 6.82, 10.12], [6.295, 2.914, 14.914], [3.759, 3.392, 11.206], [8.563, 3.324, 11.693], [7.624, 4.59, 7.676], [2.165, 9.278, 10.439], [8.076, 9.332, 11.235], [9.245, 0.854, 12.323], [2.815, 1.281, 10.003], [8.337, 10.475, 7.936], [10.288, 6.881, 9.247], [7.386, 8.302, 8.985], [1.885, 3.806, 9.396], [9.869, 0.426, 16.837], [5.408, 3.419, 7.54], [9.9, 5.67, 8.241], [5.329, 10.243, 13.565], [5.004, 7.45, 12.005], [10.489, 1.35, 7.524], [3.357, 1.663, 6.244], [2.137, 7.78, 11.036], [8.288, 2.269, 6.604], [1.551, 7.907, 12.543], [3.685, 7.254, 11.061], [9.806, 8.196, 16.988], [7.736, 7.942, 10.496], [9.252, 4.658, 5.754], [2.946, 2.609, 7.525], [0.332, 9.541, 6.093], [4.897, 8.919, 12.701], [2.288, 4.052, 7.853], [7.985, 3.82, 6.286], [8.599, 2.178, 9.24], [7.76, 2.664, 10.488], [4.647, 9.438, 7.325], [2.793, 10.312, 9.384], [0.233, 6.815, 6.071], [1.908, 10.267, 8.043], [6.268, 4.406, 8.529], [8.918, 1.454, 7.842], [4.84, 5.424, 5.922], [1.44, 7.494, 14.102], [10.433, 8.205, 8.32], [1.407, 8.768, 15.128], [6.587, 3.738, 9.985], [7.622, 9.087, 7.599], [9.067, 7.008, 10.358], [4.16, 0.255, 6.472], [5.475, 5.844, 8.496], [7.43, 2.799, 16.044], [4.175, 7.852, 7.078], [10.364, 5.351, 6.709], [8.543, 8.26, 6.546], [1.026, 4.237, 6.852], [4.037, 5.664, 14.352], [4.96, 6.218, 13.075], [4.233, 2.712, 5.328], [6.968, 1.358, 11.12], [5.255, 3.833, 5.943], [7.846, 4.562, 20.294], [6.318, 0.865, 24.405], [6.876, 2.701, 20.407], [6.321, 4.364, 24.415], [1.066, 0.863, 24.405], [4.093, 8.19, 17.167], [2.362, 9.605, 24.036], [7.785, 6.29, 18.362], [6.575, 6.144, 20.273], [9.088, 2.612, 22.646], [5.098, 0.845, 20.864], [0.266, 4.313, 20.748], [5.466, 2.698, 19.027], [8.759, 7.864, 24.457], [6.366, 6.111, 22.453], [6.597, 6.098, 16.569], [5.262, 4.49, 20.776], [6.363, 9.614, 22.448], [1.127, 6.2, 20.387], [9.774, 9.715, 19.109], [7.799, 5.767, 14.947], [8.424, 2.564, 19.054], [6.367, 2.621, 22.451], [7.355, 4.107, 17.115], [9.056, 4.415, 18.451], [1.114, 6.109, 22.453], [2.365, 2.608, 24.039], [6.318, 7.866, 24.406], [6.366, 9.589, 20.328], [0.232, 2.879, 18.262], [7.614, 9.611, 24.032], [3.834, 9.607, 22.646], [-0.3, 0.862, 22.932], [7.615, 2.61, 24.036], [-0.042, 0.928, 20.861], [7.615, 6.111, 24.038], [2.363, 6.106, 24.041], [-0.3, 7.861, 22.932], [3.508, 7.858, 24.463], [4.038, 1.15, 19.193], [3.513, 4.357, 24.465], [6.634, 8.069, 16.378], [4.949, 7.859, 22.935], [-0.169, 7.831, 20.762], [3.837, 6.109, 22.652], [8.439, 0.67, 18.33], [1.066, 7.858, 24.408], [-0.297, 4.362, 22.936], [2.164, 0.675, 19.718], [0.959, 9.64, 20.263], [8.759, 0.859, 24.456], [9.086, 9.613, 22.64], [4.026, 3.826, 17.25], [3.507, 0.853, 24.459], [1.117, 2.618, 22.452], [2.317, 7.998, 20.513], [2.774, 5.769, 19.275], [1.752, 0.784, 16.394], [3.727, 7.691, 19.134], [4.954, 4.361, 22.939], [7.63, 7.931, 20.368], [0.992, 2.493, 20.119], [10.196, 4.176, 13.497], [3.839, 2.611, 22.652], [1.113, 9.61, 22.449], [8.762, 4.36, 24.459], [4.948, 0.859, 22.933], [5.096, 7.703, 20.745], [9.119, 7.777, 18.91], [1.07, 4.361, 24.414], [7.548, 0.716, 20.311], [9.087, 6.112, 22.649], [5.43, 9.414, 16.962], [0.442, 1.693, 14.189], [-0.245, 6.106, 18.966], [5.467, 3.282, 12.594], [3.794, 2.097, 15.491], [10.23, 2.492, 12.676], [4.903, 5.874, 15.679], [4.522, 0.761, 17.315], [0.67, 9.427, 16.769], [1.164, 2.575, 11.521], [1.696, 8.926, 18.26], [3.846, 4.097, 14.052], [9.012, 2.971, 15.546], [5.079, 9.984, 15.148], [0.038, 6.73, 14.356], [5.251, 6.069, 18.618], [2.937, 3.032, 19.712], [9.559, 5.24, 14.95], [4.558, 1.128, 13.256], [0.454, 2.163, 16.125], [1.698, 3.379, 15.874], [7.313, 1.396, 16.84], [4.171, 4.324, 18.927], [7.066, 9.632, 18.321], [4.673, 9.582, 19.126], [9.977, 5.072, 16.699]]}, "run_times": ["melt and quench of 2 cells with the learned potential PET-MAD, 64 runs (170 atoms): 2,543 to 5,488 s each on 4 vCPUs (AMD EPYC, Intel Xeon).", "r²SCAN relaxation, 128 runs (170 atoms): 110 to 845 s each on 16 vCPUs (AMD EPYC, Intel Xeon).", "HSE06 single point, 4 runs (170 atoms): 463 to 545 s each on 16 vCPUs (AMD EPYC)."]}